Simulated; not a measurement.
{"formula": "Se", "space_group": "Cc", "property": "spin–orbit splittings at the band edges", "method": {"name": "r²SCAN with spin–orbit coupling", "program": "dft", "known_error": "In our tests on 11 semiconductors with no atom heavier than tellurium, r²SCAN's split-off energies were typically 5% under the measured ones (in Carrier and Wei, arXiv:cond-mat/0403409), while its gaps are usually too narrow, and its spin splittings have had only one test against measurement (Sakano et al., arXiv:1205.3005)."}, "notes": ["The bands, and so the gap, were made self-consistent with spin–orbit coupling, with no atom moved.", "Coordinates of k are in the reciprocal axes of the conventional cell.", "The remaining notes are on the crystal's structure and ground state.", "The gap in r²SCAN+rVV10 is typically 20 to 30% too narrow, by our tests."], "caution": "The crystal's structure or ground state is in some doubt; see the notes after the results.", "values": {"r²SCAN_gap_without_the_coupling_eV": 1.57, "r²SCAN_gap_with_the_coupling_eV": 1.5, "valence_top_at": "near k = (0, 0.33, 0)", "conduction_bottom_at": "near k = (0.48, 0.02, −0.52)", "valence_spin_splitting_meV": 100, "valence_spin_splitting_coefficient_α_eV_Å": 0.63, "conduction_spin_splitting_meV": 28}, "measured": ["Measured on Se (P3121): band gap 1.79 eV.", "Measured on Se (hexagonal, P3121): band gap 1.74 eV (300 K, direct).", "Measured on Se (P3121): band gap 1.75 eV (300 K)."], "structure": {"cell": {"a": 8.523, "b": 14.423, "c": 6.378, "beta": 117.86}, "sites": [["Se", "4a", 0, 0.0382, 0], ["Se", "4a", 0.1566, 0.3509, 0.5847], ["Se", "4a", 0.1597, 0.0768, 0.393], ["Se", "4a", 0.2863, 0.3065, 0.984], ["Se", "4a", 0.3543, 0.1493, -0.007]], "relaxed_in": "r²SCAN+rVV10", "starting_structure": "a calculated one from the Open Quantum Materials Database"}, "ground_state": {"method": "r²SCAN+rVV10", "program": "dft", "energy_above_hull_meV_per_atom": 102, "magnetic_order": "none"}, "notes_on_the_results": {"notes": ["Without the coupling, neither edge is a threefold level that lies clear of the other bands, so no split-off energy is given.", "Spins at the valence edge: the band's two branches lie 101 meV apart. The edge lies 0.145 Å⁻¹ from Γ, where time reversal makes them meet, and 46 meV higher than the band there. Near Γ they part by 2αk, with a linear coefficient α of 0.63 eV Å along [0 1 0] and next to nothing across it. The spins keep mostly to one axis, roughly along [0 0 1]. Their component along it makes up 100% of their squared length, with each direction of k weighted by its splitting squared. Rashba's pattern makes up 50% of the spins' squared length, with the same weights.", "Spins at the conduction edge: the band's two branches lie 28 meV apart, with their spins along [0 1 0]. The edge is a valley away from the k-points at which time reversal makes them meet, so it has no linear coefficient. Of such points the band comes nearest to the edge at the zone-boundary point k = (0.5, 0.5, −0.5), 56 meV higher, near which its branches part by 2αk, with α of 0.16 eV Å roughly along [1 1 3], 0.12 roughly along [1 0 0], and 0.05 at right angles to both.", "The remaining notes are on the crystal's structure and ground state.", "Another structure of this formula, a measured one (COD 9008579) in space group P3_221, lies 102 meV per atom below the crystal."]}, "run_times": {"this_property": ["r²SCAN single point, 2 runs (10 atoms): 14 s (36 k-points) and 29 s (105 k-points) on 4 vCPUs (AMD EPYC).", "r²SCAN single point with band energies (10 atoms, 36 k-points, bands at 91 k-points): 16 s on 16 vCPUs (AMD EPYC).", "r²SCAN single point with band energies, 2 runs (10 atoms, 36 k-points): 26 s (bands at 17 k-points) and 32 s (bands at 37 k-points) on 4 vCPUs (AMD EPYC).", "r²SCAN+SOC single point with band energies (10 atoms, 36 k-points, with a search for the band edges over many further k-points): 53 s on 16 vCPUs (AMD EPYC).", "Together these used 25 vCPU-minutes."]}}